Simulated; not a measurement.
{"formula": "CoSb3", "space_group": "Im-3", "property": "orbital make-up of the electronic states", "method": {"name": "r²SCAN, with Löwdin's projections of the states", "program": "our DFT code", "known_error": "In our tests on 61 crystals, our DFT code and VASP agreed within 0.05 eV on a centre and 1 point on a share nine times in ten, but another choice of orbitals often changes a share by 10 to 60% of itself, and typically moves a centre by 0.1 eV, or by 0.3 for an early metal's d and 0.7 for a metal's p."}, "notes": ["Our DFT code projects the states on free atoms' orbitals, made orthogonal by Löwdin's method, and our own script averages over energy, so counts and shares are approximate.", "A shell's centre is the mean energy of the middle 80% of its filled states, over all its element's atoms, and its marks are the means around their 10% and 90% points. Its count includes its share of the bonds, so a formally empty shell has one too.", "Energies are from the valence-band top, and states are counted down to −12 eV, or −17 for Sb 5s and Sb 5p. A shell may have gaps between its marks, so its centre is a mean and needn't be a level. Weight in a distant band can pull a mark far out, and the centre too.", "The shares of the highest filled and the lowest empty state are means over any states that are degenerate with them. Those within 0.3 eV can differ, since a flatter band nearby can outweigh that state.", "The rest of the states lies in shells that aren't named, such as most elements' outer s, or in no orbital, as between the atoms. Most metals' empty p shells aren't projected on, so their neighbours' counts and shares take in part of that weight.", "These states are calculated without spin–orbit coupling, which would split Sb 5p."], "caution": "The crystal's structure or ground state is in some doubt; see the notes after the results.", "structure": {"cell": {"a": 9.056}, "sites": [["Co", "8c", 0.25, 0.25, 0.25], ["Sb", "24g", 0, 0.1586, 0.334]], "relaxed_in": "r²SCAN", "starting_structure": "a measured one from the Crystallography Open Database"}, "values": {"filled_shells": {"Co 3d": {"electrons_per_atom": 8.0, "centre_eV": -1.81, "lower_mark_eV": -3.4, "upper_mark_eV": -1.0}, "Sb 5s": {"electrons_per_atom": 1.7, "centre_eV": -9.37, "lower_mark_eV": -11.8, "upper_mark_eV": -5.0}, "Sb 5p": {"electrons_per_atom": 3.3, "centre_eV": -3.21, "lower_mark_eV": -7.5, "upper_mark_eV": -0.9}}, "shares_within_0.3_eV_of_the_valence_band_top_percent": {"Sb 5p": 78, "Co 3d": 11, "Sb 5s": 4, "the rest": 8}, "shares_within_0.3_eV_of_the_conduction_band_bottom_percent": {"Co 3d": 52, "Sb 5p": 31, "Sb 5s": 14, "the rest": 3}, "shares_of_the_highest_filled_state_percent": {"Sb 5p": 91, "the rest": 9}, "shares_of_the_lowest_empty_state_percent": {"Co 3d": 60, "Sb 5s": 25, "Sb 5p": 12, "the rest": 3}}, "ground_state": {"method": "r²SCAN", "program": "our DFT code", "energy_above_hull_meV_per_atom": 0, "magnetic_order": "none"}, "notes_on_the_results": {"notes": ["The remaining notes are on the crystal's structure and ground state.", "In r²SCAN, a gap as narrow as this crystal's is often half the real one, or less."]}, "run_times": {"this_property": ["Our DFT code, r²SCAN single point with density of states (16 atoms, 5×5×5 k-mesh, 9×9×9 k-mesh for the density of states): 18 s on 16 vCPUs (AMD EPYC)."]}}